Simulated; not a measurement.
{"step": "In–H + H on an anion → bare In + H₂, in a cell of charge +1", "site": "a dangling bond on In, backed by two As and one O", "place": "0.3 Å into the InAs from interface 1, the upper cation-terminated (001) face of InAs under HfO₂", "stack": "HfO₂ on In-terminated InAs(001)", "series": ["H that takes the H off one passivated site (at H100, a dangling bond on In, backed by two As and one O) in a stack of HfO₂ on In-terminated InAs(001), by that H"], "model": "The clean cell has 227 atoms and is 12.2 × 12.2 Å in the plane. It repeats 16 Å of InAs and 12 Å of amorphous HfO₂, with no vacuum. The cell is a periodic stack of 16 Å of InAs(001), at its own r²SCAN lattice in the plane, and 12 Å of amorphous HfO₂, of about 9.9 g/cm³. The channel's two faces have 35 In–O and 2 In–H bonds. The film has just enough oxygen to close every shell. The learned potentials NEP89 and PET-MAD melted the film and cooled it over about 160 ps, with restraints that kept the faces' chosen bonds, the layers and a small dipole, and kept it from crystallising. It was chosen from several such quenches for a clean gap and a weak field in the channel, in r²SCAN. r²SCAN made and undid 24 defects in it, to let it settle, and relaxed its atoms and its period. A real interface has many local structures, and this is only one model.", "method": "Plane-wave PAW DFT in our DFT code, with waves that fade out about a cutoff of 510 eV and end at 561, the one k-point (¼, ¼, ¼) and 0.01 eV of Gaussian smearing. A model of springs sketched routes for this step, with its possible partners and the sides from which they meet. A learned potential followed those, and proposed 4 routes. The meta-GGA r²SCAN took a single point at each one's top, and relaxed the ends of each, with all atoms free in a fixed lattice. It ran a climbing-image nudged elastic band of five inner images on 1 of them. The screened hybrid HSE06 then relaxed that route's ends and band again. The values in the double range-separated hybrid HISS are single points on HSE06's structures. A charge's periodic images are removed by this study's own solution of Komsa and Pasquarello's model for layered dielectrics. A band edge is the bulk's in the same functional, lined up by the potential in its layer. Every functional's start, top and end were solved with a search for lower electronic states. This is one step at one site of one model, and another mechanism can be lower. The energies have no vibrations, tunnelling or temperature.", "known_errors": "Against 10 measured activation energies of H₂'s reaction with dangling bonds and of the H's loss, with zero-point terms, HSE06 was 0.35 eV off on average (16% of their size). That missed our marks, but beat predicting no change between like cases. The others' mean misses were: HISS 0.36 eV (17%), r²SCAN 0.39 eV (18%). At the Si and Ge of a channel, its barriers counted from H₂ in the gas were on average 0.33 eV too low (21%), and its energies to free an H atom 0.48 eV too high (18%). Some of the measured barriers count from H₂ dissolved in the oxide, which could move that first error by 0.1 eV (6%) either way. Those are all in Si, SiGe, SiC or SiO₂, and no other material's, passivant's or step's energy was checked. In 162 cases drawn at random, a wider search from another seed found a top over 0.1 eV lower in r²SCAN for 11, by up to 1.05 eV (65% of its barrier). In 124 cases, VASP's r²SCAN barrier on the same structures differed by 0.01 eV on average (0.9%). A site alone was relaxed once from the clean stack's structure, with no search for lower forms. ", "notes": ["In HSE06 In88 doesn't end bare, but bonded to O95 too.", "In HSE06 the program warned that an end may lie above its minimum, which would make the barrier from it too low.", "The two paths differ in whether In1–O193 changes, so some of the functionals' spread may come from that."], "conventions": "The reaction energy is the end's less the start's. Each is this route's own local minimum, with the reactants or the products side by side, and their lowest form can lie well under it. Atoms keep their numbers in the clean stack, but for added ones and the site's own H, which follow those, and z runs across the layers. Each near atom is given in one periodic image, so a bond may cross the cell's edge. An IAO charge is an atom's charge in our DFT code's intrinsic atomic orbitals. This thin cell's gap is wider than the bulk's, so it can hold a carrier on atoms that it would leave in a thick layer.", "bonds_in_HSE06": {"broken": ["In1–O193", "In88–H228", "Hf117–O219", "O136–H229"], "formed": ["In88–O95", "Hf150–O219", "H228–H229"]}, "barrier_eV": {"HSE06": 0.83, "HISS": 0.95, "r²SCAN": 0.69}, "reverse_barrier_eV": {"HSE06": 0.16, "HISS": 0.19, "r²SCAN": 0.14}, "reaction_energy_eV": {"HSE06": 0.67, "HISS": 0.76, "r²SCAN": 0.55}, "eV over the neutral dangling bond alone, H₂ in the gas and a hole at the valence edge of InAs": {"start": {"HSE06": -1.51, "HISS": -1.84, "r²SCAN": -1.17}, "top": {"HSE06": -0.69, "HISS": -0.89, "r²SCAN": -0.48}, "end": {"HSE06": -0.84, "HISS": -1.08, "r²SCAN": -0.62}}, "agreement_of_the_functionals": {"spread_of_the_barrier": "0.26 eV, or 31% of HSE06's barrier", "all_give_the_reaction_energy_one_sign": true}, "paths": {"HSE06": {"distance_along_it_angstrom": [0.0, 0.99, 1.22, 2.06, 3.08, 3.92, 5.24], "uncorrected_energy_eV": [0.0, 0.05, 0.07, 0.01, 0.13, 0.82, 0.66], "lengths_angstrom": {"In1–O193": [2.41, 2.4, 2.4, 2.48, 2.8, 2.81, 2.83], "In88–O95": [2.96, 2.94, 2.93, 2.93, 2.74, 2.34, 2.25], "In88–H228": [1.75, 1.73, 1.73, 1.75, 1.76, 2.03, 2.77], "Hf117–O219": [2.23, 2.25, 2.25, 2.26, 2.89, 3.1, 3.17], "O136–H229": [0.97, 0.95, 0.96, 0.97, 0.98, 1.45, 2.06], "Hf150–O219": [2.86, 2.85, 2.85, 2.81, 2.29, 2.23, 2.22], "H228–H229": [1.71, 2.66, 2.4, 1.7, 1.54, 0.86, 0.76]}}, "r²SCAN": {"distance_along_it_angstrom": [0.0, 0.65, 1.28, 1.93, 2.41, 3.28, 3.43], "uncorrected_energy_eV": [0.0, 0.07, 0.18, 0.69, 0.61, 0.54, 0.54], "lengths_angstrom": {"In88–O95": [2.91, 2.8, 2.56, 2.34, 2.29, 2.26, 2.26], "In88–H228": [1.75, 1.75, 1.77, 2.04, 2.3, 2.82, 2.78], "Hf117–O219": [2.24, 2.52, 2.86, 3.05, 3.09, 3.13, 3.13], "O136–H229": [0.97, 0.98, 0.99, 1.45, 1.81, 2.12, 2.07], "Hf150–O219": [2.84, 2.51, 2.31, 2.25, 2.24, 2.23, 2.23], "H228–H229": [1.72, 1.67, 1.45, 0.86, 0.77, 0.76, 0.76]}}}, "hydrogen's_vibrations_in_r²SCAN": {"moving_atoms_with_all_others_held": ["H228", "H229"], "harmonic_modes_per_cm": {"start": [448, 578, 612, 901, 1704, 3429], "top": ["171i", 301, 885, 1048, 1244, 2547], "end": [172, 320, 444, 528, 714, 4130]}, "zero_point_energy_to_add_eV": {"barrier": {"H": -0.102, "D": -0.072}, "reverse_barrier": {"H": -0.018, "D": -0.012}, "reaction_energy": {"H": -0.085, "D": -0.06}}}, "rates": {"about": "Estimates as (kT/h) exp(−barrier/kT), with any zero-point term above, and with no entropy or tunnelling. They are for atoms that already lie as at that end, so the supply of a reactant isn't in them. A barrier under 0.15 eV has none, nor has a path with no top between its ends, or an end that is held or that lies over a dip. The isotope ratio is from the harmonic partition functions of the modes above. An error of 0.1 eV is a factor of 18 at 125 °C, and of 6 at 400 °C.", "forward at 125 °C": {"log10_per_second": {"HSE06": 3.7, "HISS": 2.2, "r²SCAN": 5.5}, "spread_in_decades": 3.3, "rate_over_that_with_D_for_every_moving_H": 2.7}, "forward at 400 °C": {"log10_per_second": {"HSE06": 7.7, "HISS": 6.8, "r²SCAN": 8.7}, "spread_in_decades": 1.9, "rate_over_that_with_D_for_every_moving_H": 2.0}, "reverse at 125 °C": {"log10_per_second": {"HISS": 10.7}, "rate_over_that_with_D_for_every_moving_H": 1.9}, "reverse at 400 °C": {"log10_per_second": {"HISS": 11.9}, "rate_over_that_with_D_for_every_moving_H": 1.9}}, "electrons_in_HSE06": {"gap of InAs, eV": 0.25, "start": {"iao_charges": {"H228": -0.2, "H229": 0.37, "In88": 0.54, "O136": -0.78}}, "top": {"iao_charges": {"H228": -0.14, "H229": 0.18, "In88": 0.73, "O136": -0.74}}, "end": {"iao_charges": {"H228": -0.02, "H229": 0.05, "In88": 0.76, "O136": -0.73}}}, "ends_in_HSE06": {"start": [{"atom": "H228", "bonds_angstrom": {"In88": 1.746}}, {"atom": "H229", "bonds_angstrom": {"O136": 0.972}}, {"atom": "In88", "bonds_angstrom": {"H228": 1.746, "O91": 2.149, "As80": 2.629, "As79": 2.664}, "bond_angles_degrees": [99.4, 99.7, 110.7, 111.3, 116.9, 119.3]}, {"atom": "O136", "bonds_angstrom": {"H229": 0.972, "Hf163": 2.152, "Hf117": 2.21}, "bond_angles_degrees": [105.4, 107.2, 109.1]}], "end": [{"atom": "H228", "bonds_angstrom": {"H229": 0.759}}, {"atom": "H229", "bonds_angstrom": {"H228": 0.759}}, {"atom": "In88", "bonds_angstrom": {"O91": 2.105, "O95": 2.246, "As80": 2.585, "As79": 2.77}, "bond_angles_degrees": [81.2, 92.9, 104.5, 107.6, 112.8, 153.9]}, {"atom": "O136", "bonds_angstrom": {"Hf117": 1.934, "Hf163": 1.991}, "bond_angles_degrees": [109.6]}]}, "near_atoms_in_HSE06_angstrom": {"start": {"H229": [0.01, -0.32, 0.39], "H228": [0.03, 1.34, -0.03], "O136": [0.09, -1.12, 0.93], "In88": [1.14, 1.78, -1.31], "O122": [-1.2, 1.12, 2.17], "O95": [2.67, 0.53, 0.89], "Hf117": [-1.47, -0.92, 2.49], "Hf163": [2.03, -1.06, 1.87], "O99": [-2.61, -1.51, 0.91], "O224": [0.84, 0.02, 3.16], "In87": [-2.62, -1.74, -1.26], "Hf215": [0.48, 2.19, 2.98], "As80": [2.4, -0.12, -2.62], "Hf130": [-2.51, 2.56, 1.42], "As79": [-0.53, 3.09, -2.92], "O198": [-0.67, 3.63, 1.78], "O182": [1.91, 3.13, 1.82], "O223": [1.88, -3.61, -0.64], "O159": [1.48, -3.15, 2.35], "O91": [2.82, 3.0, -0.76], "O97": [-3.03, 3.01, -0.53], "O196": [-0.96, -2.66, 3.37], "O186": [3.58, -2.39, 0.96], "Hf154": [3.66, 2.31, 0.94], "As76": [-3.88, 0.14, -2.58], "In71": [-2.25, 1.52, -4.2], "O219": [-3.36, -0.17, 3.4], "Hf150": [-5.72, 0.9, 2.19], "O193": [1.9, -3.43, 10.21], "In1": [3.37, -4.55, 11.76]}, "top, those over 0.1 Å from the start": {"H229": [0.0, 0.0, 0.0], "H228": [-0.19, 0.7, -0.46], "O136": [0.19, -1.15, 0.86], "In88": [1.49, 1.57, -1.2], "O95": [2.53, 0.64, 0.68], "Hf117": [-1.17, -0.94, 2.29], "Hf163": [2.04, -1.03, 1.71], "As80": [2.56, -0.23, -2.73], "As79": [-0.38, 2.96, -2.7], "O91": [2.94, 3.06, -0.74], "Hf154": [3.77, 2.41, 0.99], "In71": [-2.15, 1.5, -4.11], "O219": [-3.85, 0.15, 3.41], "Hf150": [-5.63, 0.91, 2.32], "O193": [1.75, -3.38, 10.14], "In1": [3.57, -4.63, 11.88]}, "end, those over 0.1 Å from the start": {"H229": [-0.57, -0.04, -0.59], "H228": [-0.91, 0.43, -1.07], "O136": [0.21, -1.24, 0.89], "In88": [1.6, 1.61, -1.21], "O122": [-1.21, 1.15, 2.06], "O95": [2.47, 0.7, 0.65], "Hf117": [-1.14, -0.95, 2.24], "Hf163": [2.02, -1.02, 1.69], "As80": [2.57, -0.24, -2.73], "As79": [-0.37, 2.93, -2.64], "O91": [3.01, 3.1, -0.74], "Hf154": [3.79, 2.45, 1.01], "In71": [-2.15, 1.48, -4.09], "O219": [-3.86, 0.16, 3.42], "Hf150": [-5.63, 0.91, 2.33], "O193": [1.75, -3.37, 10.14], "In1": [3.58, -4.63, 11.89]}}, "run_times": ["r²SCAN relaxation in our DFT code (227 atoms): 196 s on 16 vCPUs (AMD EPYC).", "r²SCAN single point with a search for lower states in our DFT code, 4 runs (226 to 228 atoms): 218 to 626 s each on 32 vCPUs (AMD EPYC, AMD EPYC 9755, Intel Xeon).", "sketches of the reaction's routes from a model of springs, 2 runs: 5 to 6 s each on 2 vCPUs (AMD EPYC).", "searches for saddles and their ends with a learned potential, and not DFT, 2 runs (228 atoms): 48 to 62 s each on one shared H100.", "r²SCAN single point in our DFT code, 12 runs (228 atoms): 69 to 233 s each on 16 vCPUs (AMD EPYC, Intel Xeon).", "r²SCAN relaxation of a reaction's end in our DFT code, 24 runs (228 atoms): 190 to 1,002 s each on 16 vCPUs (AMD EPYC, AMD EPYC 9755, Intel Xeon, Intel Xeon 6975P-C).", "r²SCAN elastic band in our DFT code, 3 runs (228 atoms): 768 to 1,736 s each on 32 vCPUs (AMD EPYC, Intel Xeon).", "r²SCAN single point with a search for lower states in our DFT code (228 atoms): 25 s on one H100.", "r²SCAN relaxation of a reaction's end in our DFT code (226 atoms): 188 s on 32 vCPUs (AMD EPYC).", "HSE06 relaxation in our DFT code (227 atoms): 31 s on one H200.", "HSE06 single point with a search for lower states in our DFT code, 2 runs (226 to 227 atoms): 84 to 90 s each on one H200.", "HSE06 relaxation of a reaction's end in our DFT code (228 atoms): 29 s on one H100.", "HSE06 relaxation of a reaction's end in our DFT code (228 atoms): 1,249 s on 32 vCPUs (AMD EPYC 9755).", "HSE06 elastic band in our DFT code (228 atoms): 236 s on one H100.", "HSE06 single point with a search for lower states in our DFT code, 3 runs (228 atoms): 91 to 98 s each on one H100.", "HSE06 relaxation of a reaction's end in our DFT code (226 atoms): 36 s on one H200.", "HISS single point with a search for lower states in our DFT code, 3 runs (228 atoms): 110 to 142 s each on one H100.", "HISS single point with a search for lower states in our DFT code, 2 runs (226 to 227 atoms): 110 to 124 s each on one H200.", "r²SCAN displacements of hydrogen in our DFT code, 3 runs (228 atoms): 703 to 1,623 s each on 16 vCPUs (AMD EPYC, Intel Xeon).", "search of the reaction's routes with the learned potential PET-MAD (228 atoms): 502 s on 16 vCPUs (AMD EPYC)."]}